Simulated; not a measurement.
{"formula": "Hf4Mn2In5", "space_group": "P2/m", "property": "Bader charges", "method": {"name": "r²SCAN, with Bader's analysis of the density", "program": "our DFT code", "known_error": "In our tests on over 100 crystals, our DFT code's and VASP's mean charges of an element differed by 0.01 e in the median, and by about 0.3 e at most, in perchlorates, where our DFT code's match a calculation with all the electrons."}, "notes": ["Sites are numbered by element in the order of the structure's list, and are given only where an element's atoms differ by 0.05 e or more.", "A Bader charge is not an oxidation state: in a salt it's usually smaller, and in an alloy it also counts how the atoms share the space.", "Our own script averages the atoms' charges, and gives any maximum of the density on a bond between two like atoms of a non-metal or metalloid to those atoms.", "Electrons between the atoms, as in an electride, count as an atom's unless the density has a maximum there.", "The values leave out spin–orbit coupling.", "The remaining notes are on the crystal's structure and ground state.", "r²SCAN can give a metal moments that are too large, or that the real one lacks, and can choose the wrong order."], "values": {"mean_charges_e": {"Hf": 1.16, "Mn": -0.95, "In": -0.55}, "charges_of_unlike_sites_e": {"Hf1": 1.19, "Hf2": 1.13, "In1": -0.47, "In2": -0.54, "In3": -0.59}, "mean_basin_volumes_Å3": {"Hf": 16.8, "Mn": 17.2, "In": 25.0}}, "structure": {"cell": {"a": 7.584, "b": 3.267, "c": 9.178, "beta": 94.71}, "sites": [["Hf", "2m", 0.2877, 0, 0.5664], ["Hf", "2m", 0.312, 0, 0.1472], ["Mn", "2n", 0.426, 0.5, 0.3696], ["In", "1b", 0, 0.5, 0], ["In", "2n", 0.0452, 0.5, 0.3322], ["In", "2n", 0.3469, 0.5, 0.8595]], "relaxed_in": "r²SCAN", "starting_structure": "a calculated one, made by putting other elements into a structure from the Materials Project or the Crystallography Open Database and relaxing it with the learned potential PET-OMat"}, "ground_state": {"method": "r²SCAN", "program": "our DFT code", "energy_above_hull_meV_per_atom": 30, "magnetic_order": "ferromagnetic"}, "run_times": {"this_property": ["Our DFT code, r²SCAN single point with Bader charges (11 atoms, 432 k-points, spin-polarised): 1.8 min on 16 vCPUs (AMD EPYC)."]}}